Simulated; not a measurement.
{"material": "amorphous SiO₂/largely crystalline HfO₂ with an oxide layer of 50% Tl and 50% Y", "family": "dipole layers between amorphous silica and largely crystalline hafnia", "design": {"dopant": "Y", "codopant": "Tl", "share": 50}, "added_cations_1e14_per_cm2": {"Tl": 3.63, "Y": 3.63}, "method": "Learned potentials made this structure. NEP89 quenched the two films, and PET-MAD relaxed them, and then, with every mass set to 25 u, melted the middle of the stack at 5000 K, held it at 3200 K for 4.5 ps, cooled it to 1400 K in 9 ps and then to 100 K, and relaxed it. r²SCAN at 500 eV (PAW, Γ point, dipole correction) then relaxed it for up to 12 steps, towards 0.12 eV/Å. Atoms tagged 0 stayed where the potentials put them, and those tagged 2 moved as one body. The undoped stacks' and crystalline oxides' values were calculated beforehand in the DFT code, with the same PAW files. A threshold shift is the vacuum step of a blank, which is the same stack with a layer of HfO₂, less this stack's.", "check_against_measurements": "This method missed its check: for six elements, differences between mean shifts were 0.32 V off, where 0.25 was allowed and predicting no change gives 0.44. That supports a large change's direction, and not its size. The other quantities are unchecked. No measured shift was compared for Tl. Measured with Y alone, in other stacks: −0.14 V for 0.1 nm of its oxide, and −0.22 V for 0.7 nm (Zheng et al., IEEE Transactions on Electron Devices, 2022).", "limits": "There is no silicon channel, gate metal or fixed charge, and the layer was put at the interface by hand. The potentials have no explicit long-range electrostatics. PET-MAD's energies favour large dipoles more than r²SCAN's do, so it probably exaggerates differences between layers. The slab's free faces can set its gap. The melt's height is fixed by an assumed volume for each oxide, which the added thickness mostly repeats.", "note": "This is one small glass. Its step scatters from glass to glass by 0.6 to 1.2 V, depending on the layer, so only the mean of many is a prediction. A state's shares are as the DFT code divides it among the atoms, and another division would give other shares.", "zero_of_the_shifts": "The blank only adds HfO₂ to HfO₂, which should shift nothing, yet its vacuum step lies 0.26 ± 0.05 V from that of the stack with no layer, for an unknown cause. So the zero of these shifts is unsure by about that much, and those from the blank were mostly more negative than the measured ones.", "threshold_shift_of_all_cells_V": {"mean": -0.823, "standard_error": 0.08, "cells": 124, "mean_from_the_stack_with_no_layer": -0.56}, "r2SCAN": {"vacuum_step_hafnia_less_silica_eV": -0.603, "slab_gap_eV": 3.638, "highest_filled_state_shares": {"O": 0.68, "Si": 0.02, "Hf": 0.02, "Y": 0.01, "Tl": 0.27}, "lowest_empty_state_shares": {"O": 0.35, "Si": 0.02, "Hf": 0.03, "Y": 0.06, "Tl": 0.54}, "threshold_shift_V": -0.766, "largest_force_left_eV_per_angstrom": 0.108, "dopants": {"Tl": {"effective_coordination_number": 3.44, "oxygen_bond_angstrom": 2.653, "share_of_its_oxygens_on_Si": 0.59, "share_of_its_oxygens_on_Hf": 0.47}, "Y": {"effective_coordination_number": 5.56, "oxygen_bond_angstrom": 2.262, "share_of_its_oxygens_on_Si": 0.55, "share_of_its_oxygens_on_Hf": 0.5}}, "Si_O_Si_bridges": 43, "oxygens_on_one_Si": 10, "O_O_bonds": 0}, "structure_from_the_learned_potentials": {"cell_angstrom": [10.5, 10.5, 29.0], "elements": "O O Si O O O O Si Si O O Si O O O Si O O Si Si Si O O Si O O O Si O O Si Si O O O O O Si Si O O O Si Si O O Si O O Si O O O O O O O O O Si O Si Si O O O O Si Si O O Si Hf O O O Hf Hf O O O Hf O Hf O Hf Hf O O Hf Hf O O O O Hf O O O O Hf Hf O Hf Hf O O O O O O O O O Hf Hf Hf Hf O O O O O Hf O O Hf O O O O Hf O O O Hf Hf O O O Hf O O O Y Y O O Tl Y O O Tl O Tl O O Tl Y O", "tags": "1000101110101100011011011111001100111011010100010001010111100101000010001122121211112122222221222112121221121122111212221221111111121222112212211111111111111111", "positions_angstrom": [[9.657, 3.209, 9.844], [0.514, 7.755, 8.053], [7.578, 5.099, 6.092], [5.448, 2.96, 7.446], [7.957, 0.513, 13.14], [6.96, 9.418, 5.875], [0.398, 8.552, 14.299], [9.684, 4.606, 10.702], [2.552, 0.59, 9.465], [1.35, 4.02, 5.508], [9.498, 9.087, 12.164], [0.034, 3.964, 6.492], [1.262, 1.598, 9.489], [2.693, 10.026, 14.068], [3.249, 5.728, 5.738], [6.077, 6.374, 8.346], [7.47, 6.648, 5.518], [9.783, 5.928, 9.716], [10.187, 1.673, 9.863], [3.808, 7.034, 6.502], [5.299, 7.968, 13.263], [5.241, 9.252, 14.158], [5.039, 7.69, 5.673], [5.687, 7.923, 10.869], [0.681, 4.579, 11.464], [7.892, 10.312, 10.535], [5.855, 1.438, 10.706], [5.134, 2.917, 11.249], [6.71, 7.757, 7.779], [0.316, 5.029, 7.683], [6.516, 0.213, 9.826], [1.956, 8.729, 14.73], [4.504, 6.445, 7.876], [2.979, 3.756, 7.579], [4.355, 8.142, 11.878], [2.792, 0.066, 10.938], [9.013, 6.86, 13.627], [4.164, 3.02, 8.403], [10.095, 7.864, 13.018], [9.947, 1.067, 11.355], [4.05, 3.232, 5.255], [1.826, 6.215, 9.786], [5.555, 2.891, 5.84], [8.782, 0.011, 11.885], [9.461, 0.794, 8.686], [3.743, 1.508, 8.811], [9.966, 0.881, 7.156], [5.629, 9.348, 10.121], [0.534, 10.145, 6.844], [2.902, 4.169, 5.988], [2.411, 9.718, 8.583], [8.563, 4.727, 11.793], [6.595, 4.036, 5.328], [5.014, 6.449, 13.81], [0.008, 2.388, 6.88], [6.041, 3.868, 12.168], [5.991, 6.616, 9.969], [2.865, 5.638, 12.351], [0.752, 7.169, 12.091], [0.559, 6.25, 8.694], [9.084, 4.483, 5.926], [3.408, 5.968, 13.859], [1.488, 8.949, 7.498], [4.613, 3.662, 9.853], [8.576, 0.774, 6.346], [6.12, 1.372, 5.665], [6.996, 5.216, 7.627], [7.029, 0.372, 6.601], [1.565, 5.958, 11.398], [2.605, 8.134, 6.612], [6.599, 0.377, 8.225], [6.583, 7.89, 6.154], [1.636, 2.002, 18.367], [2.907, 8.978, 20.069], [6.445, 5.491, 23.737], [1.526, 0.243, 21.931], [4.357, 3.775, 19.6], [2.637, 8.99, 22.213], [7.157, 5.529, 15.79], [9.303, 3.742, 21.732], [5.501, 3.772, 17.565], [4.001, 3.364, 16.203], [8.229, 0.074, 17.982], [1.608, 5.511, 18.568], [4.003, 1.993, 23.701], [1.652, 8.907, 18.396], [0.05, 0.24, 23.318], [4.056, 0.244, 21.737], [9.251, 1.993, 23.692], [2.64, 1.993, 22.222], [7.887, 5.49, 22.209], [9.25, 5.496, 23.688], [6.446, 8.986, 23.737], [0.134, 1.992, 19.795], [1.194, 1.991, 23.745], [5.302, 0.238, 23.322], [4.053, 3.74, 21.738], [0.14, 8.982, 19.783], [0.491, 0.27, 17.998], [6.772, 3.739, 21.93], [4.372, 7.188, 19.576], [5.3, 7.238, 23.315], [0.436, 7.152, 18.051], [5.301, 3.739, 23.323], [7.889, 1.99, 22.215], [8.186, 5.522, 20.046], [5.472, 5.434, 19.557], [1.523, 3.741, 21.932], [3.346, 4.702, 14.837], [5.676, 7.353, 17.915], [9.3, 7.24, 21.726], [6.773, 0.24, 21.928], [0.196, 5.48, 19.964], [2.575, 1.969, 16.405], [9.462, 3.766, 19.589], [0.048, 3.741, 23.32], [6.892, 8.93, 18.44], [2.637, 5.493, 22.215], [1.193, 5.494, 23.739], [9.305, 0.245, 21.73], [6.632, 7.682, 12.257], [4.051, 7.238, 21.731], [6.446, 1.987, 23.741], [4.342, 0.192, 19.641], [8.146, 1.975, 20.009], [2.943, 5.437, 20.12], [9.55, 0.252, 19.579], [2.864, 2.038, 20.012], [5.371, 1.988, 19.641], [2.679, 7.298, 14.407], [2.994, 0.149, 18.177], [0.048, 7.24, 23.312], [8.131, 8.963, 20.069], [1.52, 7.241, 21.92], [4.003, 8.989, 23.688], [7.887, 8.99, 22.207], [6.888, 5.557, 17.76], [5.466, 8.975, 19.904], [6.771, 7.24, 21.92], [1.195, 8.988, 23.737], [9.484, 7.185, 19.607], [9.252, 8.992, 23.683], [4.001, 5.494, 23.693], [0.511, 3.779, 18.071], [6.919, 1.977, 18.129], [7.267, 5.511, 13.27], [5.581, 10.473, 17.795], [2.069, 9.06, 16.302], [9.693, 5.762, 15.863], [3.928, 0.09, 16.135], [2.916, 7.16, 18.207], [3.968, 2.292, 12.201], [9.751, 0.209, 15.768], [5.065, 1.861, 15.472], [7.323, 2.455, 14.116], [8.193, 7.276, 18.004], [3.022, 3.921, 18.034], [1.623, 2.629, 13.007], [4.12, 0.129, 12.468], [8.161, 3.87, 18.019]]}, "structure_after_r2SCAN": {"cell_angstrom": [10.5, 10.5, 29.0], "elements": "O O Si O O O O Si Si O O Si O O O Si O O Si Si Si O O Si O O O Si O O Si Si O O O O O Si Si O O O Si Si O O Si O O Si O O O O O O O O O Si O Si Si O O O O Si Si O O Si Hf O O O Hf Hf O O O Hf O Hf O Hf Hf O O Hf Hf O O O O Hf O O O O Hf Hf O Hf Hf O O O O O O O O O Hf Hf Hf Hf O O O O O Hf O O Hf O O O O Hf O O O Hf Hf O O O Hf O O O Y Y O O Tl Y O O Tl O Tl O O Tl Y O", "tags": "1000101110101100011011011111001100111011010100010001010111100101000010001122121211112122222221222112121221121122111212221221111111121222112212211111111111111111", "positions_angstrom": [[9.762, 3.168, 9.761], [0.514, 7.755, 8.053], [7.578, 5.099, 6.092], [5.448, 2.96, 7.446], [7.824, 0.085, 12.92], [6.96, 9.418, 5.875], [0.649, 8.456, 14.023], [9.899, 4.49, 10.702], [2.627, 0.541, 9.521], [1.35, 4.02, 5.508], [9.744, 8.96, 11.887], [0.034, 3.964, 6.492], [1.293, 1.486, 9.617], [3.021, 9.73, 13.709], [3.249, 5.728, 5.738], [6.077, 6.374, 8.346], [7.47, 6.648, 5.518], [9.868, 5.88, 9.794], [10.206, 1.62, 9.874], [3.808, 7.034, 6.502], [5.508, 7.789, 13.234], [5.542, 8.947, 14.27], [5.039, 7.69, 5.673], [5.791, 7.896, 10.865], [0.96, 4.44, 11.281], [7.982, 10.059, 10.342], [6.032, 1.413, 10.67], [5.269, 2.919, 11.159], [6.71, 7.757, 7.779], [0.316, 5.029, 7.683], [6.598, 0.143, 9.797], [2.239, 8.471, 14.35], [4.504, 6.445, 7.876], [2.979, 3.756, 7.579], [4.512, 8.058, 11.918], [3.023, 0.043, 10.964], [9.229, 6.788, 13.403], [4.164, 3.02, 8.403], [10.324, 7.747, 12.773], [9.825, 1.028, 11.34], [4.05, 3.232, 5.255], [1.944, 6.166, 9.596], [5.555, 2.891, 5.84], [8.814, -0.232, 11.723], [9.461, 0.794, 8.686], [3.743, 1.508, 8.811], [9.966, 0.881, 7.156], [5.641, 9.344, 10.162], [0.534, 10.145, 6.844], [2.902, 4.169, 5.988], [2.411, 9.718, 8.583], [8.919, 4.431, 11.921], [6.595, 4.036, 5.328], [5.237, 6.23, 13.662], [0.008, 2.388, 6.88], [6.239, 3.823, 12.04], [6.037, 6.588, 9.956], [3.202, 5.498, 11.994], [1.004, 7.013, 11.919], [0.559, 6.25, 8.694], [9.084, 4.483, 5.926], [3.655, 5.713, 13.547], [1.488, 8.949, 7.498], [4.702, 3.676, 9.8], [8.576, 0.774, 6.346], [6.12, 1.372, 5.665], [6.996, 5.216, 7.627], [7.029, 0.372, 6.601], [1.82, 5.826, 11.194], [2.605, 8.134, 6.612], [6.599, 0.377, 8.225], [6.583, 7.89, 6.154], [2.032, 1.59, 17.857], [3.351, 8.524, 19.52], [6.857, 5.069, 23.167], [1.938, -0.179, 21.361], [4.736, 3.322, 19.032], [3.049, 8.568, 21.643], [7.555, 5.146, 15.351], [9.715, 3.319, 21.163], [5.858, 3.213, 16.933], [4.314, 2.946, 15.614], [8.632, -0.339, 17.409], [2.014, 5.096, 18.017], [4.415, 1.571, 23.132], [2.051, 8.494, 17.912], [0.462, -0.183, 22.748], [4.468, -0.179, 21.167], [9.663, 1.57, 23.123], [3.052, 1.57, 21.652], [8.299, 5.068, 21.639], [9.662, 5.073, 23.119], [6.858, 8.564, 23.168], [0.539, 1.58, 19.271], [1.606, 1.569, 23.175], [5.713, -0.185, 22.752], [4.465, 3.318, 21.168], [0.542, 8.571, 19.269], [0.872, -0.136, 17.474], [7.184, 3.316, 21.36], [4.775, 6.772, 19.011], [5.712, 6.816, 22.746], [0.84, 6.749, 17.505], [5.713, 3.317, 22.753], [8.301, 1.568, 21.645], [8.56, 5.117, 19.422], [5.872, 4.975, 18.945], [1.935, 3.319, 21.362], [3.545, 4.394, 14.441], [6.085, 6.933, 17.381], [9.712, 6.817, 21.156], [7.185, -0.183, 21.358], [0.591, 5.068, 19.405], [2.897, 1.576, 15.902], [9.881, 3.34, 19.023], [0.46, 3.318, 22.751], [7.296, 8.524, 17.858], [3.049, 5.07, 21.646], [1.604, 5.071, 23.169], [9.716, -0.178, 21.16], [6.813, 7.632, 12.176], [4.463, 6.816, 21.162], [6.858, 1.565, 23.172], [4.788, -0.217, 19.116], [8.563, 1.547, 19.448], [3.356, 5.022, 19.552], [9.939, -0.163, 19.023], [3.277, 1.679, 19.473], [5.795, 1.577, 19.14], [2.818, 6.973, 14.087], [3.364, -0.214, 17.742], [0.46, 6.818, 22.743], [8.535, 8.547, 19.486], [1.932, 6.819, 21.351], [4.415, 8.566, 23.118], [8.299, 8.567, 21.638], [7.337, 5.154, 17.358], [5.893, 8.559, 19.337], [7.183, 6.818, 21.35], [1.607, 8.565, 23.168], [9.899, 6.785, 19.041], [9.664, 8.569, 23.113], [4.413, 5.071, 23.123], [0.893, 3.364, 17.524], [7.325, 1.553, 17.607], [7.498, 5.385, 13.157], [5.978, 10.116, 17.275], [2.465, 8.736, 15.909], [10.143, 5.355, 15.321], [4.277, -0.309, 15.712], [3.322, 6.743, 17.65], [4.089, 2.298, 12.061], [10.175, 0.156, 15.303], [5.169, 1.432, 14.586], [7.596, 2.175, 13.859], [8.608, 6.862, 17.438], [3.401, 3.521, 17.474], [1.718, 2.298, 12.802], [4.521, 0.174, 12.404], [8.562, 3.424, 17.466]]}, "run_times": ["melt and quench of 2 cells with the learned potential PET-MAD, 64 runs (160 atoms): 2,143 to 5,660 s each on 4 vCPUs (AMD EPYC, Intel Xeon).", "r²SCAN relaxation, 124 runs (160 atoms): 97 to 1,588 s each on 16 vCPUs (AMD EPYC, Intel Xeon).", "HSE06 single point, 4 runs (160 atoms): 531 to 1,010 s each on 16 vCPUs (AMD EPYC, Intel Xeon)."]}